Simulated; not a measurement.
{"series": "Core levels after adsorption of AlMe2Cl on AlN(0001)", "what_changes": "how the surface is ended", "about": "These values are gathered from the members' own records, and the series may have further members that aren't given here. A pair of members is compared in the methods that have both. The methods disagree on it if two put it in opposite orders, each by more than any stated margin, and it's otherwise too close to tell if one is within that margin. Signs are counted likewise. A percentage is null where the mean size is within the margin. Agreement between methods doesn't show that they're right.", "quantities": [{"quantity": "Al 2p3/2 binding energy from the clean face's vacuum level, in eV", "methods_and_checks": ["Plane-wave PAW DFT in VASP 6.6.1, as the difference of total energies with and without a core hole, corrected on a surface for the hole's periodic images. Each functional takes the same structure, which r²SCAN+rVV10 in our DFT code relaxed, mostly from a learned potential's proposal. Each element's binding energies are tied to one measured line, so the functionals' agreement on their size shows little, and it's their changes between members that test them. The runs have a frozen core, and on our test molecules r²SCAN's 2p shifts of Al, Si, P and S were on average 6 to 7% larger than all-electron PySCF's, by up to 0.6 eV, and some metals' were off by as large a share or more. A small shift whose initial- and final-state parts nearly cancel can be off by a larger one. A member with unlike atoms of an element gives the sort that its note names. Unless the quantity names an element, that atom can be of another element from one member to the next, as the one that binds comes first. Outside metals each face has its own zero, its vacuum level, so a change of binding energy between faces includes that of their potentials, and spectra wouldn't show it as it stands. Members can differ in their site and coverage, and their own records have the known errors."], "members": [{"member": "AlN(0001), with three F for every four top Al atoms", "note": "2p3/2 of Al in AlMe2Cl, bonded to 2 C and Cl, and to F of the surface; its own record has a doubt; its sort is unchecked against measurements", "r²SCAN": 81.17, "HSE06": 81.18, "PBEsol": 80.97}, {"member": "AlN(0001), with NH₂ on three in four of the top Al atoms and NH₃ on the rest", "note": "2p3/2 of Al in AlMe2Cl, bonded to 2 C and Cl, and to N of the surface; its own record has a doubt; its sort is unchecked against measurements", "r²SCAN": 77.09, "HSE06": 77.02, "PBEsol": 76.99}], "agreement": {"margin": 0.1, "all methods": {"on_each_member's_sign": {"agree": 2, "disagree": 0}, "on_each_pair's_order": {"agree": 1, "disagree": 0}}, "HSE06 against r²SCAN": {"on_each_member's_sign": {"agree": 2, "disagree": 0}, "on_each_pair's_order": {"agree": 1, "disagree": 0}, "mean_difference": -0.03, "mean_absolute_difference_as_percent_of_the_mean_size": 0.1, "mean_absolute_difference_in_changes_between_members_as_percent_of_their_mean_size": 2.0}, "PBEsol against r²SCAN": {"on_each_member's_sign": {"agree": 2, "disagree": 0}, "on_each_pair's_order": {"agree": 1, "disagree": 0}, "mean_difference": -0.15, "mean_absolute_difference_as_percent_of_the_mean_size": 0.2, "mean_absolute_difference_in_changes_between_members_as_percent_of_their_mean_size": 2.5}}}, {"quantity": "shift from free AlMe2Cl's Al bonded to 2 C and Cl, in eV", "methods_and_checks": ["Plane-wave PAW DFT in VASP 6.6.1, as the difference of total energies with and without a core hole, corrected on a surface for the hole's periodic images. Each functional takes the same structure, which r²SCAN+rVV10 in our DFT code relaxed, mostly from a learned potential's proposal. Each element's binding energies are tied to one measured line, so the functionals' agreement on their size shows little, and it's their changes between members that test them. The runs have a frozen core, and on our test molecules r²SCAN's 2p shifts of Al, Si, P and S were on average 6 to 7% larger than all-electron PySCF's, by up to 0.6 eV, and some metals' were off by as large a share or more. A small shift whose initial- and final-state parts nearly cancel can be off by a larger one. A member with unlike atoms of an element gives the sort that its note names. Unless the quantity names an element, that atom can be of another element from one member to the next, as the one that binds comes first. Outside metals each face has its own zero, its vacuum level, so a change of binding energy between faces includes that of their potentials, and spectra wouldn't show it as it stands. Members can differ in their site and coverage, and their own records have the known errors."], "members": [{"member": "AlN(0001), with three F for every four top Al atoms", "note": "2p3/2 of Al in AlMe2Cl, bonded to 2 C and Cl, and to F of the surface; counted from free AlMe2Cl's Al bonded to 2 C and Cl; its own record has a doubt; its sort is unchecked against measurements", "r²SCAN": 0.71, "HSE06": 0.75, "PBEsol": 0.6}, {"member": "AlN(0001), with NH₂ on three in four of the top Al atoms and NH₃ on the rest", "note": "2p3/2 of Al in AlMe2Cl, bonded to 2 C and Cl, and to N of the surface; counted from free AlMe2Cl's Al bonded to 2 C and Cl; its own record has a doubt; its sort is unchecked against measurements", "r²SCAN": -3.37, "HSE06": -3.41, "PBEsol": -3.38}], "agreement": {"margin": 0.1, "all methods": {"on_each_member's_sign": {"agree": 2, "disagree": 0}, "on_each_pair's_order": {"agree": 1, "disagree": 0}}, "HSE06 against r²SCAN": {"on_each_member's_sign": {"agree": 2, "disagree": 0}, "on_each_pair's_order": {"agree": 1, "disagree": 0}, "mean_difference": 0.0, "mean_absolute_difference_as_percent_of_the_mean_size": 2.0, "mean_absolute_difference_in_changes_between_members_as_percent_of_their_mean_size": 2.0}, "PBEsol against r²SCAN": {"on_each_member's_sign": {"agree": 2, "disagree": 0}, "on_each_pair's_order": {"agree": 1, "disagree": 0}, "mean_difference": -0.06, "mean_absolute_difference_as_percent_of_the_mean_size": 2.9, "mean_absolute_difference_in_changes_between_members_as_percent_of_their_mean_size": 2.5}}}, {"quantity": "Cl 2p3/2 binding energy from the clean face's vacuum level, in eV", "methods_and_checks": ["Plane-wave PAW DFT in VASP 6.6.1, as the difference of total energies with and without a core hole, corrected on a surface for the hole's periodic images. Each functional takes the same structure, which r²SCAN+rVV10 in our DFT code relaxed, mostly from a learned potential's proposal. Each element's binding energies are tied to one measured line, so the functionals' agreement on their size shows little, and it's their changes between members that test them. The runs have a frozen core, and on our test molecules r²SCAN's 2p shifts of Al, Si, P and S were on average 6 to 7% larger than all-electron PySCF's, by up to 0.6 eV, and some metals' were off by as large a share or more. A small shift whose initial- and final-state parts nearly cancel can be off by a larger one. A member with unlike atoms of an element gives the sort that its note names. Unless the quantity names an element, that atom can be of another element from one member to the next, as the one that binds comes first. Outside metals each face has its own zero, its vacuum level, so a change of binding energy between faces includes that of their potentials, and spectra wouldn't show it as it stands. Members can differ in their site and coverage, and their own records have the known errors."], "members": [{"member": "AlN(0001), with three F for every four top Al atoms", "note": "2p3/2 of Cl in AlMe2Cl, bonded to Al, and to Al of the surface; its own record has a doubt; its sort is unchecked against measurements", "r²SCAN": 206.22, "HSE06": 206.24, "PBEsol": 206.17}, {"member": "AlN(0001), with NH₂ on three in four of the top Al atoms and NH₃ on the rest", "note": "2p3/2 of Cl in AlMe2Cl, bonded to Al; its own record has a doubt; its sort is unchecked against measurements", "r²SCAN": 202.45, "HSE06": 202.41, "PBEsol": 202.49}], "agreement": {"margin": 0.1, "all methods": {"on_each_member's_sign": {"agree": 2, "disagree": 0}, "on_each_pair's_order": {"agree": 1, "disagree": 0}}, "HSE06 against r²SCAN": {"on_each_member's_sign": {"agree": 2, "disagree": 0}, "on_each_pair's_order": {"agree": 1, "disagree": 0}, "mean_difference": -0.01, "mean_absolute_difference_as_percent_of_the_mean_size": 0.0, "mean_absolute_difference_in_changes_between_members_as_percent_of_their_mean_size": 1.6}, "PBEsol against r²SCAN": {"on_each_member's_sign": {"agree": 2, "disagree": 0}, "on_each_pair's_order": {"agree": 1, "disagree": 0}, "mean_difference": -0.005, "mean_absolute_difference_as_percent_of_the_mean_size": 0.0, "mean_absolute_difference_in_changes_between_members_as_percent_of_their_mean_size": 2.4}}}, {"quantity": "shift from free AlMe2Cl's Cl bonded to Al, in eV", "methods_and_checks": ["Plane-wave PAW DFT in VASP 6.6.1, as the difference of total energies with and without a core hole, corrected on a surface for the hole's periodic images. Each functional takes the same structure, which r²SCAN+rVV10 in our DFT code relaxed, mostly from a learned potential's proposal. Each element's binding energies are tied to one measured line, so the functionals' agreement on their size shows little, and it's their changes between members that test them. The runs have a frozen core, and on our test molecules r²SCAN's 2p shifts of Al, Si, P and S were on average 6 to 7% larger than all-electron PySCF's, by up to 0.6 eV, and some metals' were off by as large a share or more. A small shift whose initial- and final-state parts nearly cancel can be off by a larger one. A member with unlike atoms of an element gives the sort that its note names. Unless the quantity names an element, that atom can be of another element from one member to the next, as the one that binds comes first. Outside metals each face has its own zero, its vacuum level, so a change of binding energy between faces includes that of their potentials, and spectra wouldn't show it as it stands. Members can differ in their site and coverage, and their own records have the known errors."], "members": [{"member": "AlN(0001), with three F for every four top Al atoms", "note": "2p3/2 of Cl in AlMe2Cl, bonded to Al, and to Al of the surface; counted from free AlMe2Cl's Cl bonded to Al; its own record has a doubt; its sort is unchecked against measurements", "r²SCAN": 0.86, "HSE06": 0.91, "PBEsol": 0.8}, {"member": "AlN(0001), with NH₂ on three in four of the top Al atoms and NH₃ on the rest", "note": "2p3/2 of Cl in AlMe2Cl, bonded to Al; counted from free AlMe2Cl's Cl bonded to Al; its own record has a doubt; its sort is unchecked against measurements", "r²SCAN": -2.9, "HSE06": -2.92, "PBEsol": -2.87}], "agreement": {"margin": 0.1, "all methods": {"on_each_member's_sign": {"agree": 2, "disagree": 0}, "on_each_pair's_order": {"agree": 1, "disagree": 0}}, "HSE06 against r²SCAN": {"on_each_member's_sign": {"agree": 2, "disagree": 0}, "on_each_pair's_order": {"agree": 1, "disagree": 0}, "mean_difference": 0.015, "mean_absolute_difference_as_percent_of_the_mean_size": 1.9, "mean_absolute_difference_in_changes_between_members_as_percent_of_their_mean_size": 1.9}, "PBEsol against r²SCAN": {"on_each_member's_sign": {"agree": 2, "disagree": 0}, "on_each_pair's_order": {"agree": 1, "disagree": 0}, "mean_difference": -0.015, "mean_absolute_difference_as_percent_of_the_mean_size": 2.4, "mean_absolute_difference_in_changes_between_members_as_percent_of_their_mean_size": 2.4}}}, {"quantity": "C 1s binding energy from the clean face's vacuum level, in eV", "methods_and_checks": ["Plane-wave PAW DFT in VASP 6.6.1, as the difference of total energies with and without a core hole, corrected on a surface for the hole's periodic images. Each functional takes the same structure, which r²SCAN+rVV10 in our DFT code relaxed, mostly from a learned potential's proposal. Each element's binding energies are tied to one measured line, so the functionals' agreement on their size shows little, and it's their changes between members that test them. The runs have a frozen core, and on our test molecules r²SCAN's 2p shifts of Al, Si, P and S were on average 6 to 7% larger than all-electron PySCF's, by up to 0.6 eV, and some metals' were off by as large a share or more. A small shift whose initial- and final-state parts nearly cancel can be off by a larger one. A member with unlike atoms of an element gives the sort that its note names. Unless the quantity names an element, that atom can be of another element from one member to the next, as the one that binds comes first. Outside metals each face has its own zero, its vacuum level, so a change of binding energy between faces includes that of their potentials, and spectra wouldn't show it as it stands. Members can differ in their site and coverage, and their own records have the known errors."], "members": [{"member": "AlN(0001), with three F for every four top Al atoms", "note": "1s of C in AlMe2Cl, bonded to 3 H and Al, and to Al of the surface; its own record has a doubt; its sort is unchecked against measurements", "r²SCAN": 290.25, "HSE06": 290.33, "PBEsol": 290.31}, {"member": "AlN(0001), with NH₂ on three in four of the top Al atoms and NH₃ on the rest", "note": "1s of C in AlMe2Cl, bonded to 3 H and Al; its own record has a doubt; its sort is unchecked against measurements", "r²SCAN": 287.07, "HSE06": 287.09, "PBEsol": 287.19}], "agreement": {"margin": 0.1, "all methods": {"on_each_member's_sign": {"agree": 2, "disagree": 0}, "on_each_pair's_order": {"agree": 1, "disagree": 0}}, "HSE06 against r²SCAN": {"on_each_member's_sign": {"agree": 2, "disagree": 0}, "on_each_pair's_order": {"agree": 1, "disagree": 0}, "mean_difference": 0.05, "mean_absolute_difference_as_percent_of_the_mean_size": 0.0, "mean_absolute_difference_in_changes_between_members_as_percent_of_their_mean_size": 1.9}, "PBEsol against r²SCAN": {"on_each_member's_sign": {"agree": 2, "disagree": 0}, "on_each_pair's_order": {"agree": 1, "disagree": 0}, "mean_difference": 0.09, "mean_absolute_difference_as_percent_of_the_mean_size": 0.0, "mean_absolute_difference_in_changes_between_members_as_percent_of_their_mean_size": 1.9}}}, {"quantity": "shift from free AlMe2Cl's C bonded to 3 H and Al, in eV", "methods_and_checks": ["Plane-wave PAW DFT in VASP 6.6.1, as the difference of total energies with and without a core hole, corrected on a surface for the hole's periodic images. Each functional takes the same structure, which r²SCAN+rVV10 in our DFT code relaxed, mostly from a learned potential's proposal. Each element's binding energies are tied to one measured line, so the functionals' agreement on their size shows little, and it's their changes between members that test them. The runs have a frozen core, and on our test molecules r²SCAN's 2p shifts of Al, Si, P and S were on average 6 to 7% larger than all-electron PySCF's, by up to 0.6 eV, and some metals' were off by as large a share or more. A small shift whose initial- and final-state parts nearly cancel can be off by a larger one. A member with unlike atoms of an element gives the sort that its note names. Unless the quantity names an element, that atom can be of another element from one member to the next, as the one that binds comes first. Outside metals each face has its own zero, its vacuum level, so a change of binding energy between faces includes that of their potentials, and spectra wouldn't show it as it stands. Members can differ in their site and coverage, and their own records have the known errors."], "members": [{"member": "AlN(0001), with three F for every four top Al atoms", "note": "1s of C in AlMe2Cl, bonded to 3 H and Al, and to Al of the surface; counted from free AlMe2Cl's C bonded to 3 H and Al; its own record has a doubt; its sort is unchecked against measurements", "r²SCAN": 0.35, "HSE06": 0.39, "PBEsol": 0.32}, {"member": "AlN(0001), with NH₂ on three in four of the top Al atoms and NH₃ on the rest", "note": "1s of C in AlMe2Cl, bonded to 3 H and Al; counted from free AlMe2Cl's C bonded to 3 H and Al; its own record has a doubt; its sort is unchecked against measurements", "r²SCAN": -2.83, "HSE06": -2.85, "PBEsol": -2.8}], "agreement": {"margin": 0.1, "all methods": {"on_each_member's_sign": {"agree": 2, "disagree": 0}, "on_each_pair's_order": {"agree": 1, "disagree": 0}}, "HSE06 against r²SCAN": {"on_each_member's_sign": {"agree": 2, "disagree": 0}, "on_each_pair's_order": {"agree": 1, "disagree": 0}, "mean_difference": 0.01, "mean_absolute_difference_as_percent_of_the_mean_size": 1.9, "mean_absolute_difference_in_changes_between_members_as_percent_of_their_mean_size": 1.9}, "PBEsol against r²SCAN": {"on_each_member's_sign": {"agree": 2, "disagree": 0}, "on_each_pair's_order": {"agree": 1, "disagree": 0}, "mean_difference": 0.0, "mean_absolute_difference_as_percent_of_the_mean_size": 1.9, "mean_absolute_difference_in_changes_between_members_as_percent_of_their_mean_size": 1.9}}}, {"quantity": "shift from the substrate's own line, of a surface atom that the species has changed, in eV", "methods_and_checks": ["Plane-wave PAW DFT in VASP 6.6.1, as the difference of total energies with and without a core hole, corrected on a surface for the hole's periodic images. Each functional takes the same structure, which r²SCAN+rVV10 in our DFT code relaxed, mostly from a learned potential's proposal. Each element's binding energies are tied to one measured line, so the functionals' agreement on their size shows little, and it's their changes between members that test them. The runs have a frozen core, and on our test molecules r²SCAN's 2p shifts of Al, Si, P and S were on average 6 to 7% larger than all-electron PySCF's, by up to 0.6 eV, and some metals' were off by as large a share or more. A small shift whose initial- and final-state parts nearly cancel can be off by a larger one. A member with unlike atoms of an element gives the sort that its note names. Unless the quantity names an element, that atom can be of another element from one member to the next, as the one that binds comes first. Outside metals each face has its own zero, its vacuum level, so a change of binding energy between faces includes that of their potentials, and spectra wouldn't show it as it stands. Members can differ in their site and coverage, and their own records have the known errors."], "members": [{"member": "AlN(0001), with three F for every four top Al atoms", "note": "2p3/2 of surface Al bonded to 3 N, and to C of the species; its own record has a doubt; its sort is unchecked against measurements. Its polar slab has a field that, by a PBEsol test of one ending, lowers the top's lines against the substrate's own by roughly 0.55 eV, which can be most of a shift.", "r²SCAN": 0.03, "HSE06": 0.03, "PBEsol": 0.02}, {"member": "AlN(0001), with NH₂ on three in four of the top Al atoms and NH₃ on the rest", "note": "1s of surface N bonded to 2 H and Al, and to Al of the species; its own record has a doubt; its sort is unchecked against measurements. Its polar slab has a field that, by a PBEsol test of one ending, lowers the top's lines against the substrate's own by roughly 0.55 eV, which can be most of a shift.", "r²SCAN": 1.36, "HSE06": 1.32, "PBEsol": 1.2}], "agreement": {"margin": 0.1, "all methods": {"on_each_member's_sign": {"agree": 1, "disagree": 0, "too_close_to_tell": 1}, "on_each_pair's_order": {"agree": 1, "disagree": 0}}, "HSE06 against r²SCAN": {"on_each_member's_sign": {"agree": 1, "disagree": 0, "too_close_to_tell": 1}, "on_each_pair's_order": {"agree": 1, "disagree": 0}, "mean_difference": -0.02, "mean_absolute_difference_as_percent_of_the_mean_size": 2.9, "mean_absolute_difference_in_changes_between_members_as_percent_of_their_mean_size": 3.0}, "PBEsol against r²SCAN": {"on_each_member's_sign": {"agree": 1, "disagree": 0, "too_close_to_tell": 1}, "on_each_pair's_order": {"agree": 1, "disagree": 0}, "mean_difference": -0.085, "mean_absolute_difference_as_percent_of_the_mean_size": 12.2, "mean_absolute_difference_in_changes_between_members_as_percent_of_their_mean_size": 11.3}}}]}